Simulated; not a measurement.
{"formula": "GeTe", "space_group": "R3m", "property": "lattice thermal conductivity", "of": {"temperature_K": 300}, "method": {"name": "the phonons' Boltzmann equation with three-phonon, four-phonon and isotope scattering, and wave-like tunnelling between branches, on forces from r²SCAN+rVV10", "program": "The DFT code, phono3py 4.13 and FourPhonon 1.3, with our own scripts for the force constants", "known_error": "In our test of r²SCAN near 300 K on 44 crystals that are bonded in three dimensions, it lay typically 13% above single crystals' measured values and 50% above polycrystals', and one in ten was off by a factor of 2."}, "notes": ["The conductivity is a mean over directions, for the perfect lattice as it is at 0 K, whether or not that survives to this temperature.", "The force constants were fitted to the forces in 104 randomly displaced supercells, with Born charges found by perturbation theory with r²SCAN.", "The strongest bonds set the cubic forces' share, which says little of a loosely held atom.", "The carriers' medians are weighted by the heat that each mode carries, and that of the free path needn't be the product of the other two. These medians follow whichever modes still carry the heat, so more scattering can raise them.", "Branches are counted from the lowest at each wavevector.", "The phonons' mesh has 11,907 wavevectors, and a listed mode's share of the heat is that of all its equivalent wavevectors together. The modes nearest Γ also stand for the longer waves that the mesh misses, so their shares, and those of the lowest frequencies, depend on the mesh.", "Tunnelling between branches is in the conductivity, and is left out of the shares of the heat and of the medians. Tunnelling isn't calculated again for any figure in grains, with one isotope or without four-phonon scattering.", "The grains' walls are taken to scatter every phonon.", "Wavevectors q are in the reciprocal axes of the conventional cell.", "The values leave out spin–orbit coupling.", "The remaining notes are on the crystal's structure and ground state.", "A real form can lie above another if it is made at high pressure or temperature. DFT can also misrank two forms, as r²SCAN puts rutile above anatase, and hcp Co above bcc.", "Without spin–orbit coupling, a narrow gap in r²SCAN+rVV10 of a compound of Sb, Te, Hg or Tl can be too wide as well as too narrow."], "caution": "The crystal's structure or ground state is in some doubt; see the notes after the results.", "values": {"conductivity_W_per_m_K": 4.0, "conductivity_by_axis_W_per_m_K": {"a": 4.6, "b": 4.6, "c": 2.8}, "isotopically_pure_conductivity_W_per_m_K": 4.1, "conductivity_in_100_nm_grains_W_per_m_K": 3.3, "lattice_thermal_diffusivity_mm2_per_s": 2.7, "isochoric_heat_capacity_MJ_per_m3_K": 1.49, "heat_carriers": {"median_free_path_nm": 14, "median_speed_km_per_s": 1.7, "median_lifetime_ps": 7.8, "percent_of_heat_capacity_that_carries_half_the_heat": 6.7}, "frequency_below_which_heat_is_carried_cm-1": {"50%": 56, "90%": 126}, "percent_of_heat_by_frequency_cm-1": {"0 to 20": 8, "20 to 40": 19, "40 to 60": 29, "60 to 80": 23, "80 to 100": 7, "100 to 120": 2, "120 to 140": 7, "140 to 160": 3, "over 160": 3}, "percent_of_heat_by_branch": {"1": 31, "2": 30, "3": 25, "4": 6, "5": 3, "6": 5}, "modes_that_carry_the_most_heat": [{"branch": 3, "at": "q = (1/21, 0, 0)", "equivalent_wavevectors": 6, "frequency_cm-1": 18, "speed_km_per_s": 4.3, "lifetime_ps": 26, "percent_of_heat": 1.0}, {"branch": 3, "at": "q = (1/21, 1/21, 1/9)", "equivalent_wavevectors": 12, "frequency_cm-1": 34, "speed_km_per_s": 4.1, "lifetime_ps": 17, "percent_of_heat": 0.8}, {"branch": 2, "at": "q = (1/21, 0, 0)", "equivalent_wavevectors": 6, "frequency_cm-1": 10, "speed_km_per_s": 2.5, "lifetime_ps": 57, "percent_of_heat": 0.8}, {"branch": 3, "at": "q = (0, 0, 1/9)", "equivalent_wavevectors": 2, "frequency_cm-1": 10, "speed_km_per_s": 2.8, "lifetime_ps": 180, "percent_of_heat": 0.8}, {"branch": 1, "at": "q = (1/21, 0, 0)", "equivalent_wavevectors": 6, "frequency_cm-1": 10, "speed_km_per_s": 2.6, "lifetime_ps": 52, "percent_of_heat": 0.7}, {"branch": 3, "at": "q = (1/21, 1/21, 0)", "equivalent_wavevectors": 6, "frequency_cm-1": 30, "speed_km_per_s": 3.8, "lifetime_ps": 34, "percent_of_heat": 0.7}, {"branch": 3, "at": "q = (1/21, 0, 1/9)", "equivalent_wavevectors": 6, "frequency_cm-1": 19, "speed_km_per_s": 3.4, "lifetime_ps": 36, "percent_of_heat": 0.7}, {"branch": 1, "at": "q = (0, 1/21, 1/9)", "equivalent_wavevectors": 6, "frequency_cm-1": 9, "speed_km_per_s": 1.8, "lifetime_ps": 110, "percent_of_heat": 0.6}], "heat_capacity_weighted_anharmonic_linewidth_percent_of_frequency": 1.5, "cubic_forces_at_classical_thermal_displacements_percent_of_harmonic": 22, "four_phonon_percent_of_heat_carrying_phonons_scattering": 15, "tunnelling_percent_of_conductivity": 2}, "measured": ["Measured: thermal conductivity 3 W/(m K) (300 K, lattice part).", "Measured: thermal conductivity 7 W/(m K) (300 K).", "Measured: thermal conductivity 3 W/(m K) (1e+21 carriers per cm³, 300 K, lattice part, pristine, p-type).", "Measured: thermal conductivity 4.4 W/(m K).", "Measured: thermal conductivity 8 W/(m K) (rhombohedral, 300 K, total, p-type with high carrier concentration).", "Measured: thermal conductivity 1.75 W/(m K) (polycrystal, 295 K, less the electrons' part, laser flash)."], "structure": {"cell": {"a": 4.172, "c": 10.811}, "sites": [["Ge", "3a", 0, 0, 0], ["Te", "3a", 0, 0, 0.4677]], "relaxed_in": "r²SCAN+rVV10", "starting_structure": "a calculated one from the Materials Project"}, "ground_state": {"method": "r²SCAN+rVV10", "program": "dft", "energy_above_hull_meV_per_atom": 24, "magnetic_order": "none"}, "notes_on_the_results": {"notes": ["The conductivity would be 22% higher without four-phonon scattering, and 7% lower in the relaxation-time approximation.", "Our own correction for the longest sound waves, which phono3py's mesh samples poorly, gives 3% of the conductivity.", "A separate calculation of its harmonic spectrum, by frozen waves, found no imaginary mode at its own wavevectors.", "The remaining notes are on the crystal's structure and ground state.", "The crystal lies 24 meV per atom above another structure of this formula, one from Alexandria in space group R-3m, whose strongest bonds, judged by their lengths, form layers."]}, "run_times": {"this_property": ["Drawing of randomly displaced supercells: 1 s on 4 vCPUs (AMD EPYC).", "r²SCAN+rVV10 single point, 108 runs: from 18 s (18 atoms, 36 k-points) to 98 s (26 atoms, 32 k-points) on 16 vCPUs, summing to 81 min.", "r²SCAN DFPT permittivity and Born charges with their ground state (2 atoms, 9×9×9 k-mesh, 12×12×12 k-mesh for the field's response in a reduced basis): 2.2 min on 4 vCPUs (AMD EPYC).", "phono3py and FourPhonon, phonon Boltzmann transport with three-phonon scattering and randomly sampled four-phonon processes, after a fit of force constants to given forces (2 atoms, 11,907 three-phonon q-points): 9.8 min on 16 vCPUs (AMD EPYC).", "Together these used 24 vCPU-hours."]}}